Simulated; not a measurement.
{"formula": "AlAs", "space_group": "F-43m", "property": "core-level binding energy in X-ray photoemission", "of": {"line": "As 3d5/2"}, "method": {"name": "HSE06 without the valence electrons' spin–orbit coupling, with a core electron taken out of one atom in a supercell of 32 atoms, and the valence electrons relaxed (ΔSCF)", "program": "dft", "known_error": "In our tests without moments, this calculation in HSE06 put 15 measured lines of elements past Ti too low by 0.4 to 2.8 eV, so only differences between one element's crystals should be set against measurements."}, "notes": ["The hole leaves the supercell charged. The DFT code adds 0.28 eV for its periodic images, with the electrons' permittivity of 8.2 that it gives in r²SCAN.", "Counted from the valence band's top, an energy tells as much of that top as of the atom's charge, and a spectrum that is counted from the Fermi level would lie higher.", "The energies are the calculation's own, with no measured line to set their scale. In the supercell, the DFT code's search for a lower state of the electrons was off. Satellites, vibrations and surfaces are left out.", "The remaining notes are on the crystal's structure and ground state.", "The gap in r²SCAN is typically 20 to 30% too narrow, by our tests."], "values": {"binding_energy_from_the_valence_band_top_eV": 39.52, "counted_from": "the valence band's top"}, "structure": {"cell": {"a": 5.678}, "sites": [["Al", "4a", 0, 0, 0], ["As", "4c", 0.25, 0.25, 0.25]], "relaxed_in": "r²SCAN", "starting_structure": "a measured one from the Crystallography Open Database"}, "ground_state": {"method": "r²SCAN", "program": "dft", "energy_above_hull_meV_per_atom": 0, "magnetic_order": "none"}, "notes_on_the_results": {"notes": ["The same calculation in plain r²SCAN gives 40.63 eV. Part of that difference is the core's own, and alike in all of the element's crystals."]}, "run_times": {"this_property": ["HSE06 single point (2 atoms, 432 k-points): 8 s on 16 vCPUs (AMD EPYC).", "r²SCAN DFPT permittivity and Born charges with their ground state (2 atoms, 7×7×7 k-mesh, 7×7×7 k-mesh for the density and further k-points of its own for the field's response): 6 s on 4 vCPUs (AMD EPYC).", "pydefect, image-charge correction: 2 s on 4 vCPUs (AMD EPYC).", "HSE06 ΔSCF core-level binding energy from a ground state and a spin-polarised core-hole run (32 atoms, 3×3×3 k-mesh): 6.1 min on 16 vCPUs (AMD EPYC).", "r²SCAN single point (2 atoms, 432 k-points): 4 s on 4 vCPUs (AMD EPYC).", "r²SCAN ΔSCF core-level binding energy from a ground state and a spin-polarised core-hole run (32 atoms, 3×3×3 k-mesh): 22 s on 16 vCPUs (AMD EPYC).", "Together these used 1.8 vCPU-hours."]}}